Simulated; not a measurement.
{"formula": "KCu2NbS4", "space_group": "Ama2", "property": "refractive index and optical absorption", "method": {"name": "r²SCAN by independent particles, moved to HSE06's gap, without excitons, local fields, phonons or spin–orbit coupling", "program": "dft", "known_error": "In our tests on 54 crystals with direct gaps over 1.2 eV, it missed the refractive index measured below the gap by 3% on average, while Abbe numbers were about a quarter too high, and absorption near the edge was often only half the measured."}, "notes": ["The onsets share the error of HSE06's gap. In our tests on nine compounds of Cu with an early transition metal, HSE06 was usually too wide, by 0.3 eV on average, and in two such oxides of Ag it was within 0.25.", "Coordinates of k are in the reciprocal axes of the conventional cell.", "The remaining notes are on the crystal's structure and ground state.", "r²SCAN puts Cu's and Ag's filled d levels too high, so such a compound's gap is typically 0.6 to 1.1 eV too narrow, and can close."], "structure": {"cell": {"a": 7.448, "b": 18.413, "c": 5.502}, "sites": [["K", "4b", 0.25, 0.1787, 0], ["Cu", "4a", 0, 0, 0.272], ["Cu", "4b", 0.25, 0.3957, 0.2525], ["Nb", "4b", 0.25, 0.3887, 0.7524], ["S", "4b", 0.25, 0.2917, 0.4938], ["S", "4b", 0.25, 0.494, 0.5174], ["S", "8c", -0.0007, 0.1053, 0.4992]], "relaxed_in": "r²SCAN", "starting_structure": "a calculated one from the Materials Project"}, "values": {"refractive_index_at_long_wavelengths": 2.36, "electronic_permittivity": 5.58, "refractive_index_at_589_nm": 2.54, "refractive_index_at_589_nm_by_polarisation": {"along a": 2.49, "along b": 2.5, "along c": 2.65}, "birefringence_at_long_wavelengths": 0.132, "birefringence_at_589_nm": 0.16, "abbe_number": 8.4, "onset_of_direct_absorption_at_1_per_μm_eV": 2.91, "onset_above_band_gap_eV": 0.19, "onset_of_direct_absorption_at_10_per_μm_eV": 3.2, "direct_absorption_at_589_nm_per_μm": 0, "efficiency_of_an_ideal_solar_cell_0.5_μm_thick_by_direct_absorption_percent": 5.4}, "ground_state": {"method": "r²SCAN", "program": "dft", "energy_above_hull_meV_per_atom": 0, "magnetic_order": "none"}, "notes_on_the_results": {"notes": ["Every transition is moved up by 0.77 eV, which makes the least direct gap 2.76 eV, as in HSE06. The band gap in HSE06 is 2.73 eV, and without phonons nothing is absorbed between the two.", "The transition across r²SCAN's least direct gap, at the zone-boundary point k = (0, 0.5, 0.5), is forbidden or nearly so: its Kane energy 2|p|²/m is under 0.01 eV. The first transition at that point whose mean Kane energy is 1 eV or more lies 2.10 eV higher.", "The polarisations' onsets lie close together: their spread, from where one reaches 1 per μm to where all do, is 0.03 eV.", "Up to 10 eV, the mean ε₂, smoothed, has peaks of 6.0 at 3.7 eV, 7.7 at 4.4 eV, 5.7 at 7.0 eV and 5.2 at 9.6 eV.", "Sunlight (AM1.5G) offers 3.7 mA/cm² above the band gap of 2.73 eV, of which a film 500 nm thick on a mirror, with no reflection at its front, absorbs 2.4. With only the radiative loss of a perfect absorber with that gap, a film's efficiency would be 5.4%."]}, "run_times": {"this_property": ["HSE06 single point with band energies (16 atoms, 36 k-points, bands at 5 k-points): 44 s on 16 vCPUs (AMD EPYC).", "r²SCAN single point with independent-particle optics, 2 runs (16 atoms, 48 k-points): 37 s (1 k-point for the optics, 38 empty bands) and 10 min (80 empty bands) on 4 vCPUs (AMD EPYC).", "Together these used 56 vCPU-minutes."]}}